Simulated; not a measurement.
{"formula": "La3RuGa3Ge2", "space_group": "P-62m", "property": "relaxed structure and formation energy", "method": {"name": "r²SCAN", "program": "dft", "known_error": "On alloys and other crystals with few anions or none in our tests, it missed measured formation enthalpies by 0.05 eV per atom and volumes by 1.5% on average. Its competing phases and elements may have used any of our builds. Put on one zero, their energies agreed within 0.13 meV per atom in nine of ten, but about one magnetic run in fifty ended in another state."}, "notes": ["A learned potential took the relaxation's first steps, and DFT finished it. No distortion of lower symmetry was looked for, except any that an order of spins or orbitals brings, so the crystal may be unstable against one.", "The hull is built from a list of measured and predicted phases of these elements, in the same method. Most of those were relaxed by a learned potential and then loosely by DFT, which in a few left the potential's cell as it was.", "In our tests the cohesive energies of 22 transition metals missed by 0.4 eV per atom on average, and a compound carries its elements' errors in proportion.", "The states at the Fermi level are averaged over about 0.1 eV.", "Our list of phases has no other structure of this formula, so none was compared."], "values": {"formation_energy_eV_per_atom": -0.756, "energy_above_hull_meV_per_atom": 73, "cohesive_energy_eV_per_atom": 4.57, "band_gap_eV": 0.0, "states_at_fermi_level_per_eV_per_atom": 0.43, "unenhanced_sommerfeld_coefficient_mJ_per_K2_per_mol_of_atoms": 1.02, "density_g_per_cm3": 7.17, "volume_Å3_per_atom": 22.45, "magnetic_order": "none", "dimensions_of_bonding": 3, "is_polar": false, "nearest_neighbours_Å": {"Ru–Ga": 2.72, "La–Ru": 2.92, "Ga–Ge": 2.93}, "neighbours": {"La": "1 Ru at 2.92 Å, 4 Ge at 3.13 Å, 6 Ga (4 at 3.36 and 2 at 3.53 Å) and 4 La at 3.84 Å", "Ru": "6 Ga at 2.72 Å and 3 La at 2.92 Å", "Ga": "2 Ru at 2.72 Å, 2 Ga at 2.75 Å, 2 Ge at 2.93 Å and 6 La (4 at 3.36 and 2 at 3.53 Å)", "Ge": "3 Ga at 2.93 Å and 6 La at 3.13 Å"}, "lowest_mixture_of_other_formulas": [{"formula": "LaGa2", "space_group": "P6/mmm", "share_of_atoms": 0.3, "formation_energy_eV_per_atom": -0.819, "structure_is_from": "the Materials Project"}, {"formula": "LaRu2Ge2", "space_group": "I4/mmm", "share_of_atoms": 0.278, "formation_energy_eV_per_atom": -0.738, "structure_is_from": "the Materials Project"}, {"formula": "La2Ga3Ge", "space_group": "Pmm2", "share_of_atoms": 0.267, "formation_energy_eV_per_atom": -0.85, "structure_is_from": "Alexandria"}, {"formula": "La4Ge3", "space_group": "I-43d", "share_of_atoms": 0.156, "formation_energy_eV_per_atom": -0.974, "structure_is_by_analogy": true}], "energy_above_that_mixture_meV_per_atom": 73}, "structure": {"cell": {"a": 7.274, "c": 4.409}, "sites": [["La", "3f", 0.4019, 0, 0], ["Ru", "1a", 0, 0, 0], ["Ga", "3g", 0.7815, 0, 0.5], ["Ge", "2d", "1/3", "2/3", 0.5]], "relaxed_in": "r²SCAN", "before_relaxation": {"source": "a calculated one from the Alexandria database", "space_group": "P-62m", "cell": {"a": 7.277, "c": 4.424}, "sites": [["La", "3f", 0.4025, 0, 0], ["Ru", "1a", 0, 0, 0], ["Ga", "3g", 0.7775, 0, 0.5], ["Ge", "2d", "1/3", "2/3", 0.5]]}}, "notes_on_the_results": {"notes": ["The formation energy is relative to double hcp La, hcp Ru, α-Ga and diamond Ge.", "No lower state came from starting with parallel or opposed spins."]}, "run_times": {"relaxation_and_ground_state": ["The learned potential PET-MAD, first guess at the structure, which DFT may not use (9 atoms): 11 s on 4 vCPUs (AMD EPYC).", "r²SCAN single point, 8 runs: from 11 s (9 atoms, 200 k-points, light settings) to 30 s (18 atoms, 100 k-points, spin-polarised, light settings) on 4 vCPUs (AMD EPYC), summing to 2.7 min.", "r²SCAN single point, 2 runs (18 atoms, 144 k-points, spin-polarised, light settings): 17 to 25 s each on 16 vCPUs (AMD EPYC).", "r²SCAN relaxation (9 atoms, 243 k-points, 6 steps): 29 s on 4 vCPUs (AMD EPYC).", "r²SCAN single point with band energies (9 atoms, 324 k-points, bands at 116 k-points): 14 s on 16 vCPUs (AMD EPYC).", "Together these used 28 vCPU-minutes."]}}